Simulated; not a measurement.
{"material": "amorphous SiO₂/largely crystalline HfO₂ with an oxide layer of 75% B and 25% Ag", "family": "dipole layers between amorphous silica and largely crystalline hafnia", "design": {"dopant": "Ag", "codopant": "B", "share": 75}, "added_cations_1e14_per_cm2": {"Ag": 1.81, "B": 5.44}, "method": "Learned potentials made this structure. NEP89 quenched the two films, and PET-MAD relaxed them, and then, with every mass set to 25 u, melted the middle of the stack at 5000 K, held it at 3200 K for 4.5 ps, cooled it to 1400 K in 9 ps and then to 100 K, and relaxed it. r²SCAN at 500 eV (PAW, Γ point, dipole correction) then relaxed it for up to 12 steps, towards 0.12 eV/Å. Atoms tagged 0 stayed where the potentials put them, and those tagged 2 moved as one body. The undoped stacks' and crystalline oxides' values were calculated beforehand in the DFT code, with the same PAW files. A threshold shift is the vacuum step of a blank, which is the same stack with a layer of HfO₂, less this stack's.", "check_against_measurements": "This method missed its check: for six elements, differences between mean shifts were 0.32 V off, where 0.25 was allowed and predicting no change gives 0.44. That supports a large change's direction, and not its size. The other quantities are unchecked. No measured shift was compared for Ag. No measured shift was compared for B.", "limits": "There is no silicon channel, gate metal or fixed charge, and the layer was put at the interface by hand. The potentials have no explicit long-range electrostatics. PET-MAD's energies favour large dipoles more than r²SCAN's do, so it probably exaggerates differences between layers. The slab's free faces can set its gap. The melt's height is fixed by an assumed volume for each oxide, which the added thickness mostly repeats.", "note": "This is one small glass. Its step scatters from glass to glass by 0.6 to 1.2 V, depending on the layer, so only the mean of many is a prediction. A state's shares are as the DFT code divides it among the atoms, and another division would give other shares.", "zero_of_the_shifts": "The blank only adds HfO₂ to HfO₂, which should shift nothing, yet its vacuum step lies 0.26 ± 0.05 V from that of the stack with no layer, for an unknown cause. So the zero of these shifts is unsure by about that much, and those from the blank were mostly more negative than the measured ones.", "threshold_shift_of_all_cells_V": {"mean": -0.613, "standard_error": 0.095, "cells": 127, "mean_from_the_stack_with_no_layer": -0.352}, "r2SCAN": {"vacuum_step_hafnia_less_silica_eV": -0.969, "slab_gap_eV": 3.852, "highest_filled_state_shares": {"O": 0.42, "Si": 0.0, "Hf": 0.03, "Ag": 0.54, "B": 0.01}, "lowest_empty_state_shares": {"O": 0.49, "Si": 0.03, "Hf": 0.16, "Ag": 0.3, "B": 0.02}, "threshold_shift_V": -0.62, "largest_force_left_eV_per_angstrom": 0.1, "dopants": {"Ag": {"effective_coordination_number": 3.77, "oxygen_bond_angstrom": 2.39, "share_of_its_oxygens_on_Si": 0.22, "share_of_its_oxygens_on_Hf": 0.89}, "B": {"effective_coordination_number": 2.98, "oxygen_bond_angstrom": 1.373, "share_of_its_oxygens_on_Si": 0.38, "share_of_its_oxygens_on_Hf": 0.5}}, "Si_O_Si_bridges": 43, "oxygens_on_one_Si": 10, "O_O_bonds": 0}, "structure_from_the_learned_potentials": {"cell_angstrom": [10.5, 10.5, 29.0], "elements": "O Si O O Si O O O O O O O Si Si O O Si Si O O Si O O O O O O Si Si O Si Si O Si Si Si O Si O O O Si Si O O O O O Si Si O O Si Si O O O O O O Si O O O O Si O O O O Si O O O O Hf O O Hf O O O O O O O Hf O O O O O O Hf O O O O Hf O O O Hf Hf O O Hf Hf O O O O O O O O Hf O Hf O Hf Hf O Hf O Hf O Hf O Hf Hf O Hf O O Hf O Hf Hf O O Hf O Hf O O O O O Ag B Ag B O O B B O B O O B", "tags": "111010100010011100000100100111111011000101011111000100100001010010110010122222112211112221212122112212111122211111121222122221212111212122211211111111111111111111", "positions_angstrom": [[2.736, 4.836, 10.927], [3.341, 8.077, 12.304], [0.03, 1.416, 10.415], [10.174, 3.996, 5.439], [7.993, 3.66, 12.667], [6.128, 1.006, 5.917], [5.662, 1.533, 10.469], [4.032, 7.667, 8.54], [0.287, 7.834, 7.755], [8.171, 8.088, 8.104], [7.508, 3.448, 14.214], [9.475, 1.37, 5.83], [5.433, 10.312, 6.811], [3.281, 3.944, 9.662], [9.606, 8.512, 10.115], [9.222, 10.255, 11.941], [9.619, 8.668, 8.504], [2.504, 10.096, 7.073], [2.319, 4.42, 5.817], [2.261, 8.677, 6.27], [0.765, 8.012, 6.21], [6.696, 6.952, 10.098], [1.303, 0.606, 6.7], [10.314, 9.224, 5.6], [8.26, 8.987, 15.071], [5.412, 8.695, 6.494], [7.575, 3.194, 5.741], [2.69, 3.878, 12.285], [5.936, 8.085, 11.003], [4.834, 3.842, 10.04], [8.85, 8.715, 11.562], [9.083, 1.133, 11.092], [10.378, 4.018, 9.965], [4.936, 7.294, 7.236], [5.327, 2.922, 11.238], [0.839, 2.792, 10.509], [6.409, 2.52, 8.043], [6.594, 1.3, 9.104], [6.242, 6.45, 7.683], [2.233, 2.683, 9.66], [8.523, 5.543, 8.663], [8.37, 10.158, 16.168], [10.264, 0.127, 6.484], [8.038, 1.094, 9.83], [1.338, 3.003, 12.058], [4.848, 7.434, 12.048], [8.711, 5.1, 12.421], [4.069, 7.619, 19.88], [9.132, 2.937, 6.147], [0.816, 5.0, 6.071], [6.099, 10.469, 8.294], [2.679, 8.404, 10.838], [6.217, 2.586, 6.418], [9.75, 4.507, 8.536], [2.215, 7.127, 12.969], [9.269, 3.171, 7.751], [0.504, 5.069, 7.669], [4.152, 6.164, 6.36], [0.719, 6.55, 5.507], [5.005, 9.2, 10.229], [3.755, 4.588, 6.59], [4.073, 2.946, 12.358], [2.544, 9.824, 8.665], [3.454, 4.271, 8.154], [3.48, 9.347, 13.286], [7.463, 6.754, 8.676], [6.596, 3.654, 11.86], [8.797, 2.36, 12.13], [3.888, 0.28, 6.67], [4.923, 3.544, 6.092], [3.541, 8.842, 9.548], [9.679, 10.195, 7.947], [6.643, 0.452, 19.308], [2.836, 2.462, 21.541], [0.11, 2.454, 21.736], [4.24, 7.703, 22.031], [2.868, 0.705, 23.492], [8.12, 0.705, 23.492], [8.139, 2.308, 19.378], [3.769, 0.701, 19.802], [0.104, 5.95, 21.74], [8.114, 4.204, 23.507], [1.629, 4.279, 19.155], [6.459, 5.5, 18.621], [9.541, 2.338, 17.95], [1.219, 0.176, 14.885], [9.487, 4.2, 22.032], [2.864, 4.202, 23.502], [0.429, 0.699, 23.551], [9.166, 6.45, 17.772], [2.827, 5.948, 21.544], [7.932, 5.546, 15.172], [8.077, 5.948, 21.546], [8.11, 6.092, 19.459], [8.087, 2.464, 21.546], [0.111, 9.448, 21.732], [6.636, 7.56, 16.687], [4.119, 4.232, 19.844], [1.578, 2.453, 23.124], [8.117, 7.701, 23.497], [1.548, 7.639, 19.739], [5.675, 7.708, 23.561], [2.671, 5.943, 19.319], [2.913, 9.754, 15.122], [9.19, 0.633, 19.961], [8.854, 4.211, 19.873], [4.24, 4.204, 22.031], [6.829, 2.456, 23.128], [5.356, 9.453, 21.739], [4.063, 5.913, 17.769], [4.268, 0.47, 15.883], [1.525, 9.498, 17.988], [9.362, 7.828, 19.903], [3.998, 2.482, 17.768], [1.532, 6.564, 17.474], [0.425, 7.702, 23.556], [5.213, 4.162, 17.803], [5.68, 0.704, 23.554], [9.492, 7.699, 22.028], [5.673, 4.204, 23.56], [7.972, 9.541, 19.481], [4.246, 0.706, 22.027], [2.865, 7.701, 23.499], [6.824, 5.953, 23.131], [5.361, 2.457, 21.738], [5.33, 0.778, 17.702], [5.353, 5.956, 21.745], [2.925, 9.328, 19.381], [2.834, 9.452, 21.543], [0.195, 8.029, 18.27], [8.435, 7.249, 16.002], [6.535, 2.703, 18.255], [1.577, 9.449, 23.124], [9.512, 0.682, 15.684], [8.086, 9.452, 21.544], [2.77, 2.586, 19.421], [0.423, 4.2, 23.558], [9.497, 0.7, 22.026], [6.827, 9.453, 23.126], [1.122, 1.624, 18.931], [0.91, 1.726, 16.608], [1.573, 5.948, 23.128], [6.836, 7.849, 19.51], [5.39, 7.441, 18.156], [9.361, 7.433, 12.438], [2.499, 4.859, 13.544], [7.223, 8.804, 11.66], [4.529, 9.342, 18.018], [2.576, 7.877, 15.732], [5.088, 2.271, 14.895], [1.478, 7.335, 16.298], [10.405, 4.504, 17.658], [0.332, 1.874, 17.865], [6.012, 4.228, 15.888], [6.989, 0.372, 16.597], [1.659, 5.946, 13.266], [0.368, 0.85, 15.696], [8.917, 9.315, 17.589], [7.146, 4.44, 15.131], [0.311, 5.717, 13.269], [0.168, 7.72, 16.049], [9.623, 6.1, 12.688]]}, "structure_after_r2SCAN": {"cell_angstrom": [10.5, 10.5, 29.0], "elements": "O Si O O Si O O O O O O O Si Si O O Si Si O O Si O O O O O O Si Si O Si Si O Si Si Si O Si O O O Si Si O O O O O Si Si O O Si Si O O O O O O Si O O O O Si O O O O Si O O O O Hf O O Hf O O O O O O O Hf O O O O O O Hf O O O O Hf O O O Hf Hf O O Hf Hf O O O O O O O O Hf O Hf O Hf Hf O Hf O Hf O Hf O Hf Hf O Hf O O Hf O Hf Hf O O Hf O Hf O O O O O Ag B Ag B O O B B O B O O B", "tags": "111010100010011100000100100111111011000101011111000100100001010010110010122222112211112221212122112212111122211111121222122221212111212122211211111111111111111111", "positions_angstrom": [[2.758, 4.886, 10.911], [3.414, 8.151, 12.326], [0.07, 1.44, 10.377], [10.174, 3.996, 5.439], [8.099, 3.773, 12.558], [6.128, 1.006, 5.917], [5.684, 1.58, 10.469], [4.032, 7.667, 8.54], [0.287, 7.834, 7.755], [8.171, 8.088, 8.104], [7.823, 3.699, 14.167], [9.475, 1.37, 5.83], [5.433, 10.312, 6.811], [3.322, 3.978, 9.671], [9.616, 8.528, 10.116], [9.234, 10.318, 11.916], [9.619, 8.668, 8.504], [2.504, 10.096, 7.073], [2.319, 4.42, 5.817], [2.261, 8.677, 6.27], [0.765, 8.012, 6.21], [6.716, 6.966, 10.101], [1.303, 0.606, 6.7], [10.314, 9.224, 5.6], [8.759, 9.308, 14.993], [5.412, 8.695, 6.494], [7.575, 3.194, 5.741], [2.708, 3.929, 12.275], [5.956, 8.103, 10.997], [4.887, 3.91, 10.039], [8.864, 8.778, 11.557], [9.117, 1.174, 11.038], [10.401, 4.027, 9.952], [4.936, 7.294, 7.236], [5.35, 2.974, 11.242], [0.877, 2.817, 10.507], [6.409, 2.52, 8.043], [6.594, 1.3, 9.104], [6.242, 6.45, 7.683], [2.289, 2.704, 9.688], [8.523, 5.543, 8.663], [8.868, 10.484, 16.087], [10.264, 0.127, 6.484], [8.052, 1.097, 9.798], [1.35, 3.058, 12.056], [4.885, 7.44, 12.042], [8.791, 5.201, 12.202], [4.591, 7.952, 19.795], [9.132, 2.937, 6.147], [0.816, 5.0, 6.071], [6.099, 10.469, 8.294], [2.706, 8.413, 10.862], [6.217, 2.586, 6.418], [9.75, 4.507, 8.536], [2.302, 7.243, 13.076], [9.269, 3.171, 7.751], [0.504, 5.069, 7.669], [4.152, 6.164, 6.36], [0.719, 6.55, 5.507], [5.016, 9.205, 10.214], [3.755, 4.588, 6.59], [4.074, 2.992, 12.311], [2.544, 9.824, 8.665], [3.454, 4.271, 8.154], [3.685, 9.484, 13.192], [7.463, 6.754, 8.676], [6.614, 3.676, 11.928], [8.839, 2.435, 12.036], [3.888, 0.28, 6.67], [4.923, 3.544, 6.092], [3.542, 8.841, 9.553], [9.679, 10.195, 7.947], [7.164, 0.773, 19.21], [3.364, 2.808, 21.452], [0.638, 2.799, 21.646], [4.768, 8.049, 21.942], [3.396, 1.05, 23.403], [8.647, 1.051, 23.403], [8.683, 2.666, 19.292], [4.304, 1.037, 19.706], [0.632, 6.296, 21.651], [8.642, 4.55, 23.417], [2.152, 4.615, 19.098], [6.962, 5.839, 18.596], [10.077, 2.702, 17.858], [1.676, 0.483, 14.789], [10.014, 4.546, 21.942], [3.392, 4.548, 23.412], [0.957, 1.044, 23.461], [9.661, 6.793, 17.657], [3.355, 6.293, 21.455], [8.435, 5.837, 14.986], [8.605, 6.294, 21.456], [8.639, 6.435, 19.365], [8.614, 2.81, 21.456], [0.638, 9.794, 21.643], [7.165, 7.839, 16.584], [4.646, 4.562, 19.757], [2.105, 2.798, 23.034], [8.644, 8.047, 23.407], [2.07, 7.978, 19.632], [6.203, 8.054, 23.472], [3.194, 6.279, 19.236], [3.361, 10.053, 15.042], [9.718, 0.987, 19.867], [9.396, 4.56, 19.776], [4.768, 4.55, 21.941], [7.356, 2.802, 23.039], [5.884, 9.798, 21.65], [4.579, 6.256, 17.694], [4.776, 0.729, 15.788], [2.057, 9.826, 17.88], [9.902, 8.173, 19.805], [4.515, 2.806, 17.686], [2.021, 6.852, 17.384], [0.953, 8.047, 23.467], [5.729, 4.493, 17.754], [6.208, 1.05, 23.464], [10.02, 8.045, 21.939], [6.2, 4.55, 23.47], [8.505, 9.888, 19.397], [4.773, 1.052, 21.938], [3.392, 8.047, 23.409], [7.352, 6.299, 23.042], [5.889, 2.803, 21.649], [5.82, 1.102, 17.645], [5.881, 6.302, 21.656], [3.453, 9.662, 19.288], [3.362, 9.797, 21.454], [0.713, 8.367, 18.164], [8.947, 7.541, 15.864], [7.06, 3.043, 18.194], [2.104, 9.794, 23.034], [9.985, 1.034, 15.599], [8.614, 9.797, 21.454], [3.286, 2.925, 19.338], [0.95, 4.546, 23.468], [10.024, 1.046, 21.936], [7.354, 9.799, 23.036], [1.654, 1.957, 18.825], [1.416, 2.05, 16.501], [2.1, 6.294, 23.038], [7.378, 8.199, 19.406], [5.931, 7.76, 18.074], [9.38, 7.532, 12.475], [2.539, 4.941, 13.511], [7.237, 8.846, 11.64], [5.057, 9.66, 17.95], [3.107, 8.194, 15.695], [5.988, 2.328, 14.866], [1.995, 7.626, 16.21], [10.969, 4.837, 17.475], [0.859, 2.214, 17.762], [6.523, 4.62, 15.879], [7.48, 0.698, 16.505], [1.723, 6.041, 13.235], [0.845, 1.182, 15.6], [9.436, 9.669, 17.498], [7.591, 4.777, 15.054], [0.378, 5.804, 13.141], [0.693, 8.022, 15.931], [9.674, 6.19, 12.605]]}, "run_times": ["melt and quench of 2 cells with the learned potential PET-MAD, 64 runs (162 atoms): 2,825 to 5,617 s each on 4 vCPUs (AMD EPYC, Intel Xeon).", "r²SCAN relaxation, 127 runs (162 atoms): 125 to 1,172 s each on 16 vCPUs (AMD EPYC, Intel Xeon).", "HSE06 single point, 4 runs (162 atoms): 470 to 717 s each on 16 vCPUs (AMD EPYC, Intel Xeon)."]}